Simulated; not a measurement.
{"formula": "Ba3ScU2O9", "space_group": "Cm", "property": "orbital make-up of the electronic states", "method": {"name": "r²SCAN+U (U = 1 eV on uranium), with Löwdin's projections of the states", "program": "dft", "known_error": "We haven't tested it with a U on an f shell, and without a U another choice of orbitals often changes a share by 10 to 60% of itself, and typically moves a centre by 0.1 eV, or by 0.3 for an early metal's d and 0.7 for a metal's p."}, "notes": ["The DFT code projects the states on free atoms' orbitals, made orthogonal by Löwdin's method, and our own script averages over energy, so counts and shares are approximate.", "A shell's centre is the mean energy of the middle 80% of its filled states, over all its element's atoms, and its marks are the means around their 10% and 90% points. Its count includes its share of the bonds, so a formally empty shell has one too.", "What a shell has below the lowest energy that is counted, as in the 2s bands of N, O and F, is left out, so its count can be short.", "Energies are from the valence-band top, and states are counted down to −12 eV, or −17 for Ba 5p. A shell may have gaps between its marks, so its centre is a mean and needn't be a level. Weight in a distant band can pull a mark far out, and the centre too.", "The U lowers the filled states of the shell that it acts on and raises the empty ones, so these figures depend on its size.", "In reality the 5f states of U are much changed by spin–orbit coupling and by correlation, which are left out, so their figures are only a rough guide.", "The shares of the highest filled and the lowest empty state are means over any states that are degenerate with them. Those within 0.3 eV can differ, since a flatter band nearby can outweigh that state.", "The rest of the states lies in shells that aren't named, such as most elements' outer s, or in no orbital, as between the atoms. Most metals' empty p shells aren't projected on, so their neighbours' counts and shares take in part of that weight.", "The empty d shell of Ba is projected on for the shares, and not for the counts.", "The d shells of Ba, Sc and U are wide enough to take in part of the neighbours' states, so their weight in the filled states can be too high.", "These states are calculated without spin–orbit coupling, which would split Ba 5p.", "The remaining notes are on the crystal's structure and ground state.", "The ground state's moments on uranium are the spins alone, without the orbital moments that spin–orbit coupling brings. The real moments on uranium, and their order, may be quite different, or they may vanish.", "In our tests on UO₂, CeO₂ and CeF₃, the gap in r²SCAN+U was about 1 to 3 eV too narrow (against the measured gaps in Chen and Kaltsoyannis, J. Phys. Chem. C 126, 11426, 2022; Lukens et al., Chemical Science, 2023; and Itoh et al., Journal of Luminescence, 2009).", "With spin–orbit coupling a gap in r²SCAN+U is usually too narrow, so it needn't be nearer the real one than the gap without.", "r²SCAN+U can choose the wrong magnetic order, or give one to a crystal that really has none.", "With a U, an order of the f orbitals can distort a crystal far more than it really does."], "caution": "The crystal's structure or ground state is in some doubt; see the notes after the results.", "structure": {"cell": {"a": 10.563, "b": 6.109, "c": 7.526, "beta": 90.29}, "sites": [["Ba", "2a", 0, 0, 0], ["Ba", "2a", 0.331, 0, 0.6574], ["Ba", "2a", 0.664, 0, 0.3171], ["Sc", "2a", 0.3304, 0, 0.1548], ["U", "2a", 0.661, 0, 0.8369], ["U", "2a", 0.9985, 0, 0.4802], ["O", "2a", 0.174, 0, 0.3406], ["O", "2a", 0.4763, 0, 0.9759], ["O", "2a", 0.8278, 0, 0.6356], ["O", "4b", 0.0748, 0.2446, 0.6573], ["O", "4b", 0.2349, 0.244, 0.0093], ["O", "4b", 0.4239, 0.2478, 0.3112]], "relaxed_in": "r²SCAN+U (U = 1 eV on uranium)", "starting_structure": "a calculated one from the Alexandria database"}, "values": {"filled_shells": {"Ba 5p": {"electrons_per_atom": 5.9, "centre_eV": -13.89, "lower_mark_eV": -14.1, "upper_mark_eV": -13.5}, "Sc 3d": {"electrons_per_atom": 1.2, "centre_eV": -4.8, "lower_mark_eV": -5.9, "upper_mark_eV": -3.7}, "U 6d": {"electrons_per_atom": 1.6, "centre_eV": -5.4, "lower_mark_eV": -6.1, "upper_mark_eV": -4.3}, "U 5f": {"electrons_per_atom": 2.7, "centre_eV": -2.37, "lower_mark_eV": -4.9, "upper_mark_eV": -0.1}, "O 2p": {"electrons_per_atom": 4.9, "centre_eV": -4.41, "lower_mark_eV": -5.8, "upper_mark_eV": -3.2}}, "shares_within_0.3_eV_of_the_valence_band_top_percent": {"U 5f": 89, "O 2p": 7, "U 6d": 2, "Ba 5d": 1, "Sc 3d": 1, "the rest": 1}, "shares_within_0.3_eV_of_the_conduction_band_bottom_percent": {"U 5f": 84, "O 2p": 5, "Ba 5d": 4, "Sc 3d": 3, "U 6d": 2, "the rest": 2}, "shares_of_the_highest_filled_state_percent": {"U 5f": 88, "O 2p": 8, "U 6d": 1, "Ba 5d": 1, "Sc 3d": 1, "the rest": 1}, "shares_of_the_lowest_empty_state_percent": {"U 5f": 75, "Ba 5d": 9, "O 2p": 7, "U 6d": 4, "Sc 3d": 1, "the rest": 4}, "other_spins_edge_below_the_valence_band_top_eV": 2.68, "other_spins_edge_above_the_conduction_band_bottom_eV": 0.21, "top_and_bottom_have_opposite_spins": false}, "ground_state": {"method": "r²SCAN+U", "program": "dft", "energy_above_hull_meV_per_atom": 26, "magnetic_order": "ferromagnetic", "kind_of_order_is_decided_in_this_method": false}, "notes_on_the_results": {"notes": ["The highest energy at which Ba 5p holds most of the states is −13.65 eV, and the next band begins 7.20 eV above that.", "The remaining notes are on the crystal's structure and ground state.", "The crystal's relaxation began in space group P-3m1 with 15 atoms in the primitive cell, and didn't keep that symmetry.", "The magnetic order is undecided, since an order that lay near or below parallel spins in rougher runs has no final run on this structure.", "The electrons with a U may settle in several states, and this is the lowest that a search found in this cell."]}, "run_times": {"this_property": ["r²SCAN+U single point with density of states, 2 runs (15 atoms, 100 k-points, 968-point k-mesh for the density of states, spin-polarised): 2.0 to 6.2 min each on 16 vCPUs.", "Of these, the runs added for the analysis of the shells (methods run: r²SCAN+U) used 99 vCPU-minutes.", "Of these, the runs added for the analysis of the band edges (methods run: r²SCAN+U) used 31 vCPU-minutes.", "A calculation may also rest on runs that weren't added for it."]}}